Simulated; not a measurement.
{"property": "formation energy and charge levels of a defect in a 2D semiconductor or insulator", "host": "monolayer SnS₂ (1T)", "formula": "SnS2", "defect": "Y on a site of S", "symbol": "Y_S", "series": ["Atoms on a site of S, in monolayer SnS₂, with what is put in changing", "Monolayers with Y on the site of an anion, with the host changing"], "method": "Plane-wave PAW DFT in our DFT code, on a free-standing monolayer that repeats only in its plane, with no symmetry and no vibrations. r²SCAN+rVV10 made 90 rough relaxations in a cell of 36 sites at one k-point, from different sites, remade bonds, random moves and net spins, and from the lowest neutral shapes among 120 relaxations in a learned potential. The search had no starts from the learned potential PET-MAD. In 3,051 other cases its starts gave a neutral form over 0.1 eV (4% of a typical gap) below the other first starts' in 1.0%, and such a form of another defect in 2.4%. That test covered only neutral states. r²SCAN+rVV10 relaxed the lowest few at each charge in the main cell of 108 sites at Γ, and HSE06, which has no dispersion here, relaxed the lowest few of those, and each charge's shape at the next. r²SCAN+rVV10 also tried HSE06's lowest. rev-vdW-DF2 relaxed only r²SCAN+rVV10's lowest, or failing that HSE06's. Each of these three functionals has its own lattice, which is held. Forces were brought under 0.025 eV/Å. The charges from −2 to +2 were tried. The screened hybrid is a single point on HSE06's structure. It is r²SCAN with a share of exact exchange that follows the sheet's calculated screening, from 13% at short range to 100% at long range. Spin–orbit coupling is only in the values that name it, which are single points with any moment along the normal. Each listed charge's lowest state in the main cell was tested by our DFT code's search for lower electronic states. A charged cell is corrected to a lone defect by our own form of the dielectric-slab correction (after Komsa and others, Phys. Rev. X 4, 031044), with r²SCAN+rVV10's static polarisabilities and the far atoms' potentials.", "lab_check_and_known_error": "This kind missed its lab check for levels, sites and ionisation energies, and passed it for the type of doping. The levels were measured by tunnelling in Mo and W dichalcogenides on substrates, while these sheets are free, and are themselves uncertain by 0.1 to 0.35 eV. With spin–orbit shifts added, HSE06's one-electron levels missed 21 measured depths by 0.30 eV on average (14% of the gap, against a mark of 10%), mostly by being shallower, and ordered 87% of clearly different pairs rightly. Its charge transition levels missed 12 by 0.29 eV (15%), the screened hybrid's by 0.27 (14%), and both ordered only 55% rightly. HSE06 had the measured type of doping in 24 of 26 cases, and the site, shape or spin in 10 of 14, some of them measured on thicker crystals, and two hosts' ionisation energies missed by 3% on average. Before doubtful measurements were set aside those were 25 of 29, 10 of 15 and, for three hosts, 6%. No formation energy was checked against a measurement. In r²SCAN+rVV10, and mostly in Mo and W dichalcogenides, a cell about twice as large moved formation energies and levels by 0.02 eV on average (under 1% of the mean energy or gap), though a shallow carrier's can move by 0.2. In that functional VASP repeated 49 formation energies to 0.02 eV on average (0.7% of their mean size), and 99 levels to under 0.01 eV (0.3% of the gap). In 59 cases from across this kind, a search with three times the starts found an HSE06 state that was over 0.1 eV lower (4% of a typical gap) at 10 of 195 charges, by up to 0.85 eV, though at none in a Mo or W dichalcogenide.", "definitions": "A defect counts as named while its guests stay near their sites and no other atom leaves its own by most of a bond. Other defects of the same atoms, such as swaps, weren't searched in full. Charge transition levels are thermodynamic, between the lowest shapes and spins found at each charge, and include the weakly screened energy of charging a sheet in vacuum. Of the band gaps, only the screened hybrid's and G₀W₀'s have that energy too, so a level just beyond another method's edge (a negative depth) can be inside a free sheet's gap. The screened hybrid's depths can be a few tenths of an eV too large, as its gap is mostly wider than G₀W₀'s and lacks spin–orbit coupling. A substrate or a dielectric would narrow the gap, and make donors and acceptors shallower. A carrier spreads over the cell if its mean weight on the outer half of the atoms is over 60% of that on all. A charge that is only such a carrier isn't counted, and a method that doesn't hold a charge has no value for its levels. A defect that is positive at mid-gap acts as a donor, and one that is negative as an acceptor, while a neutral one may still be a deep trap. There two charges are given where a level lies within 0.1 eV, and a neutral defect's spread carrier counts as given up. The screening length is 2π times the in-plane polarisability. One-electron levels are Kohn–Sham eigenvalues above that method's valence band, aligned by the far atoms with no charge correction. They're among the ten bands on either side of the last filled one, less those that spread over the cell. Without spin or spin–orbit coupling each holds two electrons. HSE06's solid reservoirs have r²SCAN+rVV10's cells, which are scaled to its own minimum unless they hold layers, chains or molecules. In a limit that is rich in one of the host's elements, the monolayer sets the other's, and no further compound is considered. A method in which the monolayer is unstable against its elements has no such limits. Heights count from the bent sheet, and nearest atoms are in Å from the defect's middle, with z along the normal. Moments are Hirshfeld's. A small v is a vacancy.", "notes": ["In HSE06 and r²SCAN+rVV10 neutral Y_S is metastable, since the same atoms are lower as another defect, which is described at the end. No barrier between them was calculated, and no other neutral value is of that form.", "Y_S(-1) is counted, in r²SCAN+rVV10 and the runs that start from it, with another shape. There: One Y lies 0.45 Å outwards and 1.29 Å sideways from a site of S, with 2 S at 2.63 Å and 3 Sn at 2.88 and 3.33 (×2) Å. Of the host's atoms, these have drawn apart: S–Sn from 2.57 to 3.34 Å (×2). The sheet bends by 0.3 Å across the cell.", "In r²SCAN+rVV10 the level to the charge -2 lies well inside the conduction band, and isn't listed.", "The charge +3 wasn't tried, and may be stable too."], "host_values": {"lattice_constants_Å": {"HSE06": [3.66], "r²SCAN+rVV10": [3.655], "rev-vdW-DF2": [3.683]}, "bonds_in_HSE06_Å": {"Sn–S": [2.56]}, "band_gap_eV": {"HSE06": 2.52, "screened hybrid": 3.58, "r²SCAN+rVV10": 1.95, "rev-vdW-DF2": 1.48, "r²SCAN+rVV10 with spin–orbit coupling": 1.96, "G₀W₀ from r²SCAN, on HSE06's structure": 3.38}, "valence_band_from_the_vacuum_eV": {"HSE06": -7.44, "screened hybrid": -8.03, "r²SCAN+rVV10": -7.11, "rev-vdW-DF2": -6.95, "r²SCAN+rVV10 with spin–orbit coupling": -7.11}, "static_screening_length_in_r²SCAN+rVV10_Å": 46.2, "carriers_trapped_by_the_perfect_sheet": {"about": "In the same cells and methods, the sheet with no defect was searched for a pair of holes or of electrons that traps itself, from joined atoms and broken bonds, and in HSE06 for a single carrier, from a few distortions. A positive depth means that they are lower trapped than in the band, and a negative one that the state is metastable. No barrier to trapping was calculated, and none of this was checked against a measurement.", "states": [{"carriers": "two holes", "structure_in_HSE06": "Of the host's atoms, these have drawn together: S–S from 3.66 to 2.11 Å. Of the host's atoms, these have drawn apart: S–Sn from 2.56 to 3.73 Å and S–Sn from 2.56 to 3.74 Å. The sheet bends by 0.2 Å across the cell.", "transition": "(+2/0)", "above_the_valence_band_eV": {"HSE06": 0.08, "screened hybrid": 0.51, "r²SCAN+rVV10": -0.37}}]}, "formation_energy_eV_per_formula_unit": {"HSE06": -1.36, "r²SCAN+rVV10": -1.38, "rev-vdW-DF2": -1.11}}, "formation_energy_when_neutral_eV": {"caution": "Some of these results are doubtful; see the notes after them.", "from hcp Y and α-S": {"HSE06": -0.14, "r²SCAN+rVV10": 0.16, "rev-vdW-DF2": -0.51}, "on the two limits": "They are lower bounds, since a guest's own compounds with the host's elements may form first, which can raise them by several eV.", "Sn-rich, with Y from hcp Y": {"HSE06": -0.82, "r²SCAN+rVV10": -0.53, "rev-vdW-DF2": -1.06}, "S-rich, with Y from hcp Y": {"HSE06": -0.14, "r²SCAN+rVV10": 0.16, "rev-vdW-DF2": -0.51}, "notes_on_the_results": {"caution": ["At the charge 0 the same atoms were 1.9 eV lower as another defect, in HSE06, which isn't counted."]}}, "charge_with_the_Fermi_level_at_mid_gap": {"HSE06": "+1", "screened hybrid": "+1", "r²SCAN+rVV10": "+1", "rev-vdW-DF2": "+1"}, "charges_stable_within_the_gap": {"HSE06": [2, 1, 0, -1], "screened hybrid": [2, 1, 0, -1]}, "charge_transition_levels": [{"transition": "(+2/+1)", "caution": "Some of these results are doubtful; see the notes after them.", "from_the_vacuum_eV": {"HSE06": -7.04, "screened hybrid": -7.09, "r²SCAN+rVV10": -7.02, "rev-vdW-DF2": -7.12, "r²SCAN+rVV10 with spin–orbit coupling": -7.02}, "above_the_valence_band_eV": {"HSE06": 0.41, "screened hybrid": 0.94, "r²SCAN+rVV10": 0.09, "rev-vdW-DF2": -0.17, "r²SCAN+rVV10 with spin–orbit coupling": 0.09}, "below_the_conduction_band_eV": {"HSE06": 2.12, "screened hybrid": 2.65, "r²SCAN+rVV10": 1.86, "rev-vdW-DF2": 1.66, "r²SCAN+rVV10 with spin–orbit coupling": 1.87}, "notes_on_the_results": {"caution": ["At the charge +2 the same atoms were 1.6 eV lower as another defect, in r²SCAN+rVV10's rough search, which isn't counted."]}}, {"transition": "(+1/0)", "caution": "Some of these results are doubtful; see the notes after them.", "from_the_vacuum_eV": {"HSE06": -5.55, "screened hybrid": -5.6, "r²SCAN+rVV10": -5.62, "rev-vdW-DF2": -5.87, "r²SCAN+rVV10 with spin–orbit coupling": -5.62}, "above_the_valence_band_eV": {"HSE06": 1.9, "screened hybrid": 2.43, "r²SCAN+rVV10": 1.49, "rev-vdW-DF2": 1.08, "r²SCAN+rVV10 with spin–orbit coupling": 1.49}, "below_the_conduction_band_eV": {"HSE06": 0.63, "screened hybrid": 1.16, "r²SCAN+rVV10": 0.46, "rev-vdW-DF2": 0.41, "r²SCAN+rVV10 with spin–orbit coupling": 0.46}, "notes_on_the_results": {"caution": ["At the charge 0 the same atoms were 1.9 eV lower as another defect, in HSE06, which isn't counted."]}}, {"transition": "(0/-1)", "caution": "Some of these results are doubtful; see the notes after them.", "from_the_vacuum_eV": {"HSE06": -5.11, "screened hybrid": -5.11, "r²SCAN+rVV10": -5.27, "rev-vdW-DF2": -5.19, "r²SCAN+rVV10 with spin–orbit coupling": -5.27}, "above_the_valence_band_eV": {"HSE06": 2.33, "screened hybrid": 2.92, "r²SCAN+rVV10": 1.84, "rev-vdW-DF2": 1.75, "r²SCAN+rVV10 with spin–orbit coupling": 1.84}, "below_the_conduction_band_eV": {"HSE06": 0.19, "screened hybrid": 0.67, "r²SCAN+rVV10": 0.11, "rev-vdW-DF2": -0.27, "r²SCAN+rVV10 with spin–orbit coupling": 0.11}, "notes_on_the_results": {"caution": ["At the charge -1, r²SCAN+rVV10 has another shape or spin than HSE06, and rev-vdW-DF2 starts from that. At the charge 0 the same atoms were 1.9 eV lower as another defect, in HSE06, which isn't counted."]}}], "agreement_of_the_methods": "HSE06, r²SCAN+rVV10 and rev-vdW-DF2 disagree on the sign of the formation energy from the elements, and span 0.67 eV, or 131% of the largest. HSE06, screened hybrid, r²SCAN+rVV10 and rev-vdW-DF2 agree on its charge at mid-gap. From the vacuum, the 4 functionals' (+2/+1) levels span 0.10 eV, or 4% of HSE06's gap. From the vacuum, the 4 functionals' (+1/0) levels span 0.32 eV, or 13% of HSE06's gap. From the vacuum, the 4 functionals' (0/-1) levels span 0.16 eV, or 6% of HSE06's gap.", "states": [{"charge": 2, "method": "HSE06", "net_spin_μB": 1, "structure": "One Sn lies 1.39 Å along the normal and 0.63 Å sideways from a site of Sn, with 4 S at 2.34, 2.38 (×2) and 2.51 Å and 1 Y at 3.38 Å. From it, that site's other neighbours are 1 S at 4.18 Å. One Y lies 0.07 Å inwards and 1.30 Å sideways from a site of S, with 4 S at 2.63, 2.67, 2.71 and 2.78 Å and 4 Sn at 3.16, 3.38, 3.41 and 3.47 Å. Those two sites are 2.56 Å apart. Of the host's atoms, these have drawn apart: S–Sn from 2.56 to 3.05 Å, S–Sn from 2.56 to 3.16 Å and S–Sn from 2.56 to 3.18 Å. The sheet bends by 0.4 Å across the cell.", "largest_moments_μB": ["Sn 0.25", "S 0.16", "S 0.12", "Y 0.11", "S 0.10", "S 0.09"], "Bader_charges_e": ["Sn +1.57", "Y +1.93"], "one_electron_levels_in_the_gap_eV": {"HSE06": ["0.48: up, filled, 68% on S, 25% on Sn, 6% on Y", "0.98: up, filled, 59% on S, 32% on Sn, 9% on Y", "0.55: down, filled, 67% on S, 27% on Sn, 6% on Y", "1.97: down, empty, 58% on S, 34% on Sn, 9% on Y"], "r²SCAN+rVV10 with spin–orbit coupling": ["0.42: filled", "0.48: filled", "0.79: filled", "1.39: empty", "1.86 (×2): empty"]}, "charge_correction_eV": 2.58, "nearest_atoms": ["Sn 0.57 1.01 -1.59", "Y 0.07 -0.71 1.27", "S 0.47 1.98 0.72", "S 0.56 -1.36 -1.28", "S -1.47 1.88 -2.32", "S 2.83 1.64 -1.97", "Sn -2.99 0.28 -0.02", "S 2.67 -0.61 1.64", "S 0.51 -3.37 1.59", "Sn -1.59 -2.89 -0.29", "Sn 2.63 -2.81 0.44", "Sn -1.37 3.61 -0.38", "Sn 2.56 3.66 -0.34", "S 0.64 4.63 -1.63", "S -4.91 -0.75 1.38", "S -3.17 -3.89 1.38", "Sn 4.36 0.39 -0.01", "S -3.00 2.65 1.27"], "next_states_found": [{"higher_by_eV": {"HSE06": 0.03}, "net_spin_μB": 1, "structure": "One Sn lies 1.30 Å along the normal and 0.48 Å sideways from a site of Sn, with 4 S at 2.37 (×2), 2.38 and 2.48 Å and 1 Y at 3.38 Å. From it, that site's other neighbours are 1 S at 4.17 Å. One Y lies 1.45 Å from the sheet's middle plane, in a hollow, with 4 S at 2.59, 2.68, 2.77 and 2.79 Å and 3 Sn at 3.01, 3.33 and 3.38 Å. A site of S is empty, and around it Sn–Sn is 3.46 Å, against 3.66 Å in the perfect sheet. Those two sites are 2.56 Å apart. Of the host's atoms, these have drawn apart: S–Sn from 2.56 to 3.02 Å, S–Sn from 2.56 to 3.04 Å and S–Sn from 2.56 to 3.11 Å. The sheet bends by 0.5 Å across the cell."}]}, {"charge": 1, "method": "HSE06", "net_spin_μB": 0, "structure": "One Sn lies 1.38 Å along the normal and 0.58 Å sideways from a site of Sn, with 4 S at 2.35 (×2), 2.39 and 2.50 Å and 1 Y at 3.34 Å. From it, that site's other neighbours are 1 S at 4.14 Å. One Y lies 0.19 Å inwards and 1.33 Å sideways from a site of S, with 4 S at 2.64, 2.66 and 2.83 (×2) Å and 4 Sn at 2.96, 3.34, 3.39 and 3.52 Å. Those two sites are 2.56 Å apart. Of the host's atoms, these have drawn apart: S–Sn from 2.56 to 3.03 Å, S–Sn from 2.56 to 3.07 Å, S–Sn from 2.56 to 3.15 Å and S–Sn from 2.56 to 3.22 Å. The sheet bends by 0.4 Å across the cell.", "Bader_charges_e": ["Sn +1.57", "Y +1.90"], "one_electron_levels_in_the_gap_eV": {"HSE06": ["0.59: filled, 69% on S, 25% on Sn, 6% on Y", "0.83: filled, 57% on S, 34% on Sn, 9% on Y"], "r²SCAN+rVV10 with spin–orbit coupling": ["0.54 (×2): filled", "0.76 (×2): filled"]}, "charge_correction_eV": 0.7, "nearest_atoms": ["Sn 0.60 1.01 -1.62", "Y 0.07 -0.80 1.14", "S 0.46 1.96 0.69", "S 0.61 -1.35 -1.39", "S -1.41 1.93 -2.39", "S 2.86 1.71 -1.98", "Sn -3.02 0.28 -0.15", "S 2.69 -0.62 1.57", "Sn -1.74 -2.78 -0.12", "S 0.76 -3.50 1.66", "Sn 2.70 -2.79 0.33", "Sn -1.38 3.61 -0.43", "Sn 2.55 3.68 -0.33", "S 0.64 4.66 -1.64", "S -4.93 -0.70 1.33", "S -3.02 2.67 1.20", "Sn 4.35 0.42 -0.06", "S -3.37 -3.89 1.47"], "next_states_found": [{"higher_by_eV": {"HSE06": 0.21}, "net_spin_μB": 0, "structure": "One S lies 0.08 Å outwards and 1.03 Å sideways from a site of S, with 2 Sn at 2.46 and 2.58 Å and 1 Y at 2.87 Å. From it, that site's other neighbours are 1 Sn at 3.75 Å. One Y lies 0.69 Å beyond the sheet's outer plane of atoms, with 3 S at 2.59, 2.66 and 2.87 Å and 3 Sn at 2.91, 3.50 and 3.95 Å. A site of S is empty, and around it Sn–Sn is 3.56, 3.73 and 3.78 Å, against 3.66 Å in the perfect sheet. Those two sites are 3.66 Å apart, in one plane of atoms. Of the host's atoms, these have drawn apart: S–Sn from 2.56 to 3.21 Å and S–Sn from 2.56 to 3.42 Å. The sheet bends by 0.3 Å across the cell."}]}, {"charge": 0, "method": "HSE06", "net_spin_μB": 1, "structure": "One Sn lies 1.39 Å along the normal and 0.60 Å sideways from a site of Sn, with 4 S at 2.37 (×2), 2.38 and 2.49 Å and 1 Y at 3.31 Å. From it, that site's other neighbours are 1 S at 4.08 Å. One Y lies 0.24 Å inwards and 1.32 Å sideways from a site of S, with 4 S at 2.64, 2.67, 2.73 and 2.84 Å and 4 Sn at 2.95, 3.31, 3.37 and 3.54 Å. Those two sites are 2.56 Å apart. Of the host's atoms, these have drawn apart: S–Sn from 2.56 to 3.02 Å, S–Sn from 2.56 to 3.16 Å and S–Sn from 2.56 to 3.20 Å. The sheet bends by 0.3 Å across the cell.", "largest_moments_μB": ["Sn 0.26", "S 0.13", "S 0.12", "S 0.10", "S 0.09", "S 0.06"], "Bader_charges_e": ["Sn +1.56", "Y +1.89"], "one_electron_levels_in_the_gap_eV": {"HSE06": ["0.60: up, filled, 69% on S, 25% on Sn, 6% on Y", "0.87: up, filled, 57% on S, 34% on Sn, 9% on Y", "1.70: up, filled, 65% on S, 34% on Sn", "0.61: down, filled, 69% on S, 25% on Sn, 6% on Y", "0.88: down, filled, 57% on S, 34% on Sn, 9% on Y", "2.41: down, empty, 64% on S, 35% on Sn"], "r²SCAN+rVV10 with spin–orbit coupling": ["0.56 (×2): filled", "0.80 (×2): filled", "1.58: filled"]}, "nearest_atoms": ["Sn 0.65 1.03 -1.56", "Y 0.04 -0.84 1.11", "S 0.32 1.85 0.76", "S 0.63 -1.35 -1.42", "S -1.37 1.92 -2.39", "S 2.91 1.64 -1.95", "Sn -3.03 0.30 -0.23", "S 2.66 -0.64 1.57", "Sn -1.76 -2.77 -0.22", "S 0.75 -3.55 1.61", "Sn 2.68 -2.78 0.27", "Sn -1.38 3.63 -0.43", "Sn 2.52 3.68 -0.11", "S 0.56 4.72 -1.59", "S -4.95 -0.70 1.26", "S -3.05 2.65 1.16", "Sn 4.33 0.46 -0.05", "S -3.37 -3.88 1.40"], "next_states_found": [{"higher_by_eV": {"HSE06": 0.18}, "net_spin_μB": 1, "structure": "One S lies 1.07 Å sideways from a site of S, with 2 Sn at 2.47 and 2.61 Å and 1 Y at 2.82 Å. From it, that site's other neighbours are 1 Sn at 3.47 Å. One Y lies 0.65 Å beyond the sheet's outer plane of atoms, with 3 S at 2.59, 2.66 and 2.82 Å and 2 Sn at 2.90 and 3.47 Å. A site of S is empty, and around it Sn–Sn is 3.57, 3.75 and 3.79 Å, against 3.66 Å in the perfect sheet. Those two sites are 3.66 Å apart, in one plane of atoms. Of the host's atoms, these have drawn apart: S–Sn from 2.56 to 3.25 Å and S–Sn from 2.56 to 3.41 Å. The sheet bends by 0.3 Å across the cell."}, {"higher_by_eV": {"HSE06": 0.37}, "net_spin_μB": 1, "structure": "One Y lies 0.57 Å beyond the sheet's outer plane of atoms, with 2 S at 2.58 and 2.60 Å and 3 Sn at 2.88, 3.40 and 3.79 Å. A site of S is empty, and around it Sn–Sn is 3.53, 3.58 and 3.65 Å, against 3.66 Å in the perfect sheet. Of the host's atoms, these have drawn apart: S–Sn from 2.56 to 3.33 Å (×2). The sheet bends by 0.3 Å across the cell."}]}, {"charge": -1, "method": "HSE06", "net_spin_μB": 0, "structure": "One Sn lies 1.32 Å along the normal and 0.63 Å sideways from a site of Sn, with 4 S at 2.37 (×2), 2.41 and 2.47 Å and 1 Y at 3.28 Å. From it, that site's other neighbours are 1 S at 4.03 Å. One S lies 0.41 Å inwards and 0.96 Å sideways from a site of S, with 2 Sn at 2.47 and 2.80 Å and 1 Y at 2.64 Å. From it, that site's other neighbours are 1 Sn at 3.08 Å. One Y lies 0.25 Å inwards and 1.34 Å sideways from a site of S, with 4 S at 2.64 (×2), 2.68 and 2.81 Å and 4 Sn at 2.95, 3.28, 3.33 and 3.61 Å. Of the host's atoms, these have drawn apart: S–Sn from 2.56 to 3.02 Å, S–Sn from 2.56 to 3.10 Å and S–Sn from 2.56 to 3.27 Å. The sheet bends by 0.4 Å across the cell.", "Bader_charges_e": ["Sn +1.56", "S -1.07", "Y +1.89"], "one_electron_levels_in_the_gap_eV": {"HSE06": ["0.64: filled, 70% on S, 25% on Sn, 5% on Y", "0.93: filled, 59% on S, 34% on Sn, 7% on Y", "1.49: filled, 66% on S, 33% on Sn"], "r²SCAN+rVV10 with spin–orbit coupling": ["0.07 (×2): filled", "0.14 (×4): filled", "0.53 (×2): filled", "0.89 (×2): filled", "1.14 (×2): filled"]}, "charge_correction_eV": 0.49, "nearest_atoms": ["Sn 0.66 0.73 -1.44", "S 0.09 1.37 0.88", "Y 0.01 -1.26 1.09", "S 0.66 -1.68 -1.43", "S 2.92 1.30 -1.81", "S -1.34 1.59 -2.38", "Sn 2.43 3.31 0.35", "S 2.62 -1.02 1.62", "Sn -3.05 -0.01 -0.35", "Sn -1.43 3.33 -0.43", "S 0.71 -3.94 1.58", "Sn -1.79 -3.10 -0.36", "Sn 2.65 -3.10 0.24", "S -3.11 2.30 1.11", "S -1.35 5.27 1.34", "S 0.51 4.41 -1.49", "S -4.99 -1.03 1.18", "Sn 4.30 0.15 0.05", "S -3.39 -4.19 1.32", "S 2.35 5.66 1.68"], "next_states_found": [{"higher_by_eV": {"HSE06": 0.02}, "net_spin_μB": 0, "structure": "One Y lies 0.46 Å outwards and 1.33 Å sideways from a site of S, with 2 S at 2.62 Å and 3 Sn at 2.88 and 3.35 (×2) Å. Of the host's atoms, these have drawn apart: S–Sn from 2.56 to 3.35 Å (×2). The sheet bends by 0.3 Å across the cell."}, {"higher_by_eV": {"HSE06": 0.09}, "net_spin_μB": 0, "structure": "One S lies 1.21 Å sideways from a site of S, with 2 Sn at 2.46 and 2.64 Å and 1 Y at 2.74 Å. From it, that site's other neighbours are 1 Sn at 3.34 Å. One Y lies 0.62 Å beyond the sheet's outer plane of atoms, in a hollow, with 3 S at 2.60, 2.65 and 2.74 Å and 2 Sn at 2.90 and 3.43 Å. A site of S is empty, and around it Sn–Sn is 3.57 and 3.79 (×2) Å, against 3.66 Å in the perfect sheet. Those two sites are 3.66 Å apart, in one plane of atoms. Of the host's atoms, these have drawn apart: S–Sn from 2.56 to 3.30 Å and S–Sn from 2.56 to 3.40 Å. The sheet bends by 0.4 Å across the cell."}]}], "lowest_neutral_shapes_of_the_search": [{"method": "r²SCAN+rVV10, roughly, in the small cell", "above_the_lowest_eV": 0.0, "net_spin_μB": 1, "structure": "One S lies 1.04 Å sideways from a site of S, with 2 Sn at 2.49 and 2.61 Å and 1 Y at 2.82 Å. From it, that site's other neighbours are 1 Sn at 3.39 Å. One Y lies 0.67 Å beyond the sheet's outer plane of atoms, in a hollow, with 3 S at 2.60, 2.67 and 2.82 Å and 2 Sn at 2.90 and 3.44 Å. A site of S is empty, and around it Sn–Sn is 3.53, 3.71 and 3.75 Å, against 3.66 Å in the perfect sheet. Those two sites are 3.65 Å apart, in one plane of atoms. Of the host's atoms, these have drawn apart: S–Sn from 2.57 to 3.27 Å and S–Sn from 2.57 to 3.38 Å. The sheet bends by 0.2 Å across the cell."}, {"method": "r²SCAN+rVV10, roughly, in the small cell", "above_the_lowest_eV": 0.03, "net_spin_μB": 1, "structure": "One Y lies 0.54 Å outwards and 1.35 Å sideways from a site of S, with 2 S at 2.60 Å and 3 Sn at 2.88, 3.35 and 3.66 Å. Of the host's atoms, these have drawn apart: S–Sn from 2.57 to 3.31 Å and S–Sn from 2.57 to 3.33 Å. The sheet bends by 0.2 Å across the cell."}, {"method": "r²SCAN+rVV10, roughly, in the small cell", "above_the_lowest_eV": 0.11, "net_spin_μB": 1, "structure": "One Sn lies 1.46 Å along the normal and 0.63 Å sideways from a site of Sn, with 4 S at 2.35 (×2), 2.38 and 2.55 Å and 1 Y at 3.39 Å. From it, that site's other neighbours are 1 S at 4.47 Å. One Y lies 0.24 Å inwards and 1.38 Å sideways from a site of S, with 4 S at 2.61, 2.65, 2.82 and 2.95 Å and 4 Sn at 2.95, 3.36, 3.39 and 3.45 Å. Those two sites are 2.56 Å apart. Of the host's atoms, these have drawn apart: S–Sn from 2.57 to 3.03 Å, S–Sn from 2.57 to 3.06 Å and S–Sn from 2.57 to 3.15 Å (×2). The sheet bends by 0.3 Å across the cell."}, {"method": "r²SCAN+rVV10, roughly, in the small cell", "above_the_lowest_eV": 0.11, "net_spin_μB": 1, "structure": "One Sn lies 1.38 Å along the normal and 0.57 Å sideways from a site of Sn, with 4 S at 2.37 (×2), 2.38 and 2.52 Å and 1 Y at 3.32 Å. From it, that site's other neighbours are 1 S at 4.11 Å. One Y lies 0.20 Å inwards and 1.31 Å sideways from a site of S, with 4 S at 2.65, 2.68, 2.73 and 2.86 Å and 4 Sn at 2.93, 3.32, 3.40 and 3.45 Å. Those two sites are 2.57 Å apart. Of the host's atoms, these have drawn apart: S–Sn from 2.57 to 3.05 Å and S–Sn from 2.57 to 3.13 Å. The sheet bends by 0.2 Å across the cell."}], "the_same_neutral_atoms_as_another_defect": {"lower_by_eV": {"HSE06": 1.94, "r²SCAN+rVV10": 2.0}, "method": "HSE06", "net_spin_μB": 1, "structure": "One Sn lies 1.78 Å beyond the sheet's outer plane of atoms, in a hollow, with 3 S at 2.53 and 2.64 (×2) Å and 1 Y at 3.80 Å. One Y lies 0.29 Å along the normal and 0.18 Å sideways from a site of Sn, with 5 S at 2.66, 2.69, 2.71 and 2.76 (×2) Å and 7 Sn at 3.43, 3.64, 3.69, 3.74, 3.79 (×2) and 3.94 Å. A site of S is empty, and around it Sn–Sn is 3.54 Å, against 3.66 Å in the perfect sheet. Those two sites are 2.56 Å apart. Of the host's atoms, these have drawn apart: S–Sn from 2.56 to 3.17 Å. The sheet bends by 0.2 Å across the cell."}, "run_times": ["r²SCAN+rVV10 single point in our DFT code (36 atoms): 12 s on 4 vCPUs (AMD EPYC).", "r²SCAN+rVV10 rough relaxations of the search, up to eight in turn, in our DFT code, 18 runs (36 atoms): 51 to 1,801 s each on 4 vCPUs (AMD EPYC 9755).", "relaxations with a learned potential, and not DFT (36 atoms): 3 s on one shared H100.", "r²SCAN+rVV10 single point in our DFT code, 6 runs (108 atoms): 27 to 146 s each on 16 vCPUs (AMD EPYC, AMD EPYC 9755).", "r²SCAN+rVV10 relaxation in our DFT code, 18 runs (108 atoms): 134 to 544 s each on 16 vCPUs (AMD EPYC 9755, Intel Xeon 6975P-C).", "HSE06 single point in our DFT code (108 atoms): 14 s on one H100.", "HSE06 relaxation in our DFT code, 15 runs (108 atoms): 13 to 24 s each on one H100.", "r²SCAN+rVV10 search for a lower electronic state in our DFT code, 8 runs (108 atoms): 229 to 300 s each on 16 vCPUs (AMD EPYC 9755, Intel Xeon 6975P-C).", "HSE06 search for a lower electronic state in our DFT code, 7 runs (108 atoms): 26 to 30 s each on one H100.", "screened hybrid single point in our DFT code (108 atoms): 26 s on one H200.", "screened hybrid single point with a search for a lower electronic state in our DFT code, 4 runs (108 atoms): 38 to 79 s each on one H100.", "rev-vdW-DF2 single point in our DFT code (108 atoms): 23 s on 16 vCPUs (AMD EPYC).", "rev-vdW-DF2 relaxation with a search for a lower electronic state in our DFT code, 4 runs (108 atoms): 117 to 519 s each on 16 vCPUs (AMD EPYC 9755).", "r²SCAN+rVV10 spin–orbit single point in our DFT code (108 atoms): 13 s on one H200.", "r²SCAN+rVV10 spin–orbit single point with a search for a lower electronic state in our DFT code, 4 runs (108 atoms): 15 to 27 s each on one H100."]}